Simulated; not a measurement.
{"formula": "Sc3VC4", "space_group": "Immm", "property": "plasma frequency and Fermi velocity", "method": {"name": "r²SCAN", "program": "The DFT code and BoltzTraP2 26.3.1", "known_error": "In our tests on 28 metals, its plasma frequencies missed the measured ones by 13% in the median and were mostly too high, most of all in the magnets Fe and FeSn, at 1.7 and 2.6 times the measured."}, "notes": ["BoltzTraP2 interpolated the bands from 2248 irreducible k-points. The sums over the Fermi surface are at 300 K, without spin–orbit coupling. The plasma frequency is Drude's, unscreened. All electrons are taken to have one mean free path λ, which isn't calculated. Correlations that make electrons heavier are left out.", "These are the figures of the magnetic order that is given, and can change much with that order."], "caution": "The crystal's structure or ground state is in some doubt; see the notes after the results.", "values": {"plasma_frequency_eV": 1.84, "rms_fermi_velocity_1e5_m_per_s": 2.22, "resistivity_times_mean_free_path_1e-16_ohm_m2": 35.7, "lowest_plasma_frequency_eV": 1.66, "highest_plasma_frequency_eV": 2.11, "resistivity_times_mean_free_path_along_best_axis_1e-16_ohm_m2": 26.8, "resistivity_times_mean_free_path_along_worst_axis_1e-16_ohm_m2": 46.9}, "structure": {"cell": {"a": 3.433, "b": 4.489, "c": 12.101}, "sites": [["Sc", "2a", 0, 0, 0], ["Sc", "4j", 0.5, 0, 0.3101], ["V", "2c", 0.5, 0.5, 0], ["C", "8l", 0, 0.3377, 0.3748]], "relaxed_in": "r²SCAN", "starting_structure": "a calculated one, made by putting other elements into a structure from the Materials Project or the Crystallography Open Database and relaxing it with the learned potential PET-OMat"}, "ground_state": {"method": "r²SCAN", "program": "dft", "energy_above_hull_meV_per_atom": 54, "magnetic_order": "antiferromagnetic"}, "notes_on_the_results": {"notes": ["The plasma frequency is 2.11 eV along b, 1.70 along a and 1.66 along c, with a root mean square of 1.84. On their own k-mesh, these sums have 0.31 states per eV and atom at the Fermi level.", "The resistivity times λ is 26.8 × 10⁻¹⁶ Ω m² along b, 39.6 along c and 46.9 along a, with a harmonic mean of 35.7.", "The remaining notes are on the crystal's structure and ground state.", "Only some starts reach its moments, and DFT often gives such a metal moments that the real one lacks, so this one's may not be real."]}, "run_times": {"this_property": ["r²SCAN single point with band energies, 9 runs (16 atoms, 525 k-points, spin-polarised): from 33 s (bands at 121 k-points) to 67 s (bands at 749 k-points) on 16 vCPUs (AMD EPYC), summing to 8.0 min.", "BoltzTraP2, band interpolation and Boltzmann transport, 4 runs (16 atoms, 12 bands): from 5 s (349 irreducible k-points) to 34 s (2,248 irreducible k-points) on 4 vCPUs (AMD EPYC), summing to 54 s.", "Together these used 2.2 vCPU-hours."]}}